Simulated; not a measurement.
{"molecule": "CF3I", "what": "The cross section and rate for the ionisation of trifluoroiodomethane by electrons, with its polarisability, in the gas", "formula": "CF3I", "about": "Each species is calculated as one molecule in vacuum, in its lowest form found. Molecules are chosen to fill series, and some have never been made.", "series": ["The ions of the trifluoromethyl compounds CF3X, in the gas", "The ions of fluoroalkyl iodides, in the gas", "The ions of MF3I, in the gas", "The ions of CIX3, in the gas", "The ions of CF3X, in the gas", "The ions of CFₙI, in the gas", "The ions of CF₄₋ₙIₙ, in the gas"], "method": {"structure": "The lowest form found of the neutral, a singlet, from starts that the learned potential OrbMol-v2 proposed. It was relaxed in ωB97X-D3(BJ), in PySCF.", "cross_section": "The binary-encounter-Bethe (BEB) model of Kim and Rudd (Phys. Rev. A 50, 3954), a formula with no fitted constant, on the binding and kinetic energies of Hartree–Fock orbitals from PySCF 2.15.1. Those are in def2-TZVP. The level with the largest share (92%) of the orbital that ωB97X-D3(BJ)'s ion lacks is moved to ωB97M-V's vertical ionisation energy, as is any that lies above that, and the others keep Hartree–Fock's energies, which are often too deep. The rates depend strongly on those levels, so they're rougher than the peak. It's the total over all the ions that a collision gives, but leaves out excitation followed by autoionisation. Orbitals of like energies are listed together. Atoms beyond Ne have that basis uncontracted, and SBKJC core potentials, after Huo and Kim (Chem. Phys. Lett. 319, 576). Ionisation from those cores is left out.", "on_G₀W₀'s_levels": "The same sum, on ωB97X-D3(BJ)'s orbitals in that basis, with their binding energies from PySCF's G₀W₀ (density-fitted, by analytic continuation), and with no level moved. Each estimates a band of the photoelectron spectrum, without spin–orbit coupling, though beyond about 20 eV a real band often breaks up into satellites. Levels that DFT puts deeper than 40 eV only keep DFT's energies, and are marked so. A level's make-up is Löwdin's, in the free atoms' orbitals.", "dipole_and_polarisability": "ωB97M-V without its VV10 term, in PySCF, with all electrons in x2c-TZVPPall and diffuse functions. The polarisability is the electronic part alone, from the dipole in small static fields."}, "checks_against_measurements": ["On 13 measured peak cross sections of main-group molecules (etchants, CO2 and halides of Si, Ga, Ge and Sn), BEB on Hartree–Fock's levels is off by a mean of 1.54 Å² (20.6%), and it misses the limits that were set beforehand (20% in values, 50% in their differences, and 85% of those with the right sign). Its mean signed error is -9.8%, and its largest is 3.71 Å². Its differences between related molecules are 38% off, and 10 of the 11 that are clearly not zero have the right sign. On those 13, BEB on G₀W₀'s levels is off by 22.7%, and misses the limits too. On 7 more (alcohols, oxides of nitrogen and C2H2), which are too few to judge, the two are off by 12.5% and 20.6%, or 16.1% and 19.5% with a rough value for SiMe4.", "The rates, and the cross sections away from the peak, aren't checked.", "On 240 measured photoelectron bands up to 20 eV, of 50 small closed-shell molecules with no metal (matched in order), G₀W₀ is off by a mean of 0.24 eV (1.6%) and at most 1.0 eV, which passes the limit of 3% that was set beforehand. On 58 measured first bands of closed shells, many with heavy atoms, G₀W₀ is off by a mean of 0.15 eV (1.3%) and at most 0.5 eV, which passes the limit of 3% that was set beforehand. Radicals' aren't checked.", "On 16 measured polarisabilities (of hydrides, halides, three metallocenes and OsO4), ωB97M-V is off by a mean of 0.31 Å³ (3.6%), which passes the limit of 6% that was set beforehand, as do its trends. It had no case like this one, so this counts as unchecked."], "vertical_ionisation_energy_eV": {"ωB97M-V": 10.42, "PBE0-D3(BJ)": 10.41, "r²SCAN-D4": 10.36, "B2GP-PLYP-D3(BJ)": 10.44, "CCSD(T)": 10.49}, "Hartree–Fock_orbitals_[binding_eV,kinetic_eV,electrons]": [[11.1, 15.1, 4, "moved to the ionisation energy"], [14.0, 45.4, 2], [18.3, 95.0, 2], [18.8, 91.2, 4], [19.9, 85.1, 4], [21.6, 58.2, 2], [23.1, 76.1, 4], [25.3, 46.4, 2], [27.8, 56.3, 2], [45.2, 105.2, 4], [47.8, 91.4, 2], [314.5, 436.6, 2], [717.4, 1013.4, 6]], "BEB_cross_section_Å²": {"12 eV": 0.554, "15 eV": 1.59, "20 eV": 3.06, "30 eV": 5.55, "50 eV": 7.87, "70 eV": 8.56, "100 eV": 8.59, "200 eV": 7.23, "500 eV": 4.5, "1000 eV": 2.81}, "its_peak": {"eV": 84, "Å²": 8.66}, "BEB_rate_coefficient_for_Maxwellian_electrons_m³_per_s": {"kT = 2 eV": {"value": 2.5e-16, "with_the_methods'_highest_and_lowest_ionisation_energies": [2.4e-16, 2.7e-16]}, "kT = 3 eV": {"value": 2e-15, "with_the_methods'_highest_and_lowest_ionisation_energies": [1.9e-15, 2e-15]}, "kT = 5 eV": {"value": 1.2e-14, "with_the_methods'_highest_and_lowest_ionisation_energies": [1.2e-14, 1.2e-14]}, "kT = 10 eV": {"value": 5.8e-14, "with_the_methods'_highest_and_lowest_ionisation_energies": [5.7e-14, 5.9e-14]}}, "on_G₀W₀'s_levels": {"G₀W₀_levels_[binding_eV,kinetic_eV,electrons,make-up]": [[10.8, 16.7, 4, "96% I 5p"], [13.2, 52.9, 2, "41% I 5p, 39% F 2p"], [15.8, 96.9, 2, "100% F 2p"], [16.4, 91.1, 4, "98% F 2p"], [17.4, 85.5, 4, "99% F 2p"], [19.2, 54.9, 2, "54% F 2p, 21% I 5s"], [20.9, 78.0, 4, "74% F 2p"], [22.9, 62.9, 2, "46% F 2p, 27% I 5s"], [24.3, 39.6, 2, "43% I 5s"], [38.8, 105.5, 4, "81% F 2s"], [40.3, 89.7, 2, "68% F 2s, 21% C 2s", "DFT's"], [287.8, 436.0, 2, "100% C 1s", "DFT's"], [675.5, 1012.8, 6, "100% F 1s", "DFT's"]], "BEB_cross_section_Å²": {"12 eV": 0.384, "15 eV": 1.37, "20 eV": 3.07, "30 eV": 5.96, "50 eV": 8.59, "70 eV": 9.39, "100 eV": 9.45, "200 eV": 7.97, "500 eV": 4.97, "1000 eV": 3.09}, "its_peak": {"eV": 86, "Å²": 9.51}, "BEB_rate_coefficient_for_Maxwellian_electrons_m³_per_s": {"kT = 2 eV": 2.1e-16, "kT = 3 eV": 1.7e-15, "kT = 5 eV": 1.1e-14, "kT = 10 eV": 6.1e-14}, "agreement": "Its first level, at 10.76 eV, is within 1% of ωB97M-V's vertical ionisation energy without its spin–orbit shift. Its peak is 10% above that on Hartree–Fock's levels, and its rate at kT = 3 eV is 11% below theirs."}, "in_ωB97M-V": {"dipole_moment_D": 0.98, "mean_polarisability_Å³": 7.52}, "atoms_in_ωB97X-D3(BJ)_Å": "C 0.000 0.000 0.000; F 1.002 -0.717 -0.507; F 0.388 1.273 0.068; F -0.240 -0.432 1.237; I -1.743 -0.187 -1.210", "run_times": ["ωB97X-D3(BJ) relaxations of a neutral species, with its vibrations, and its single points in four functionals and with spin–orbit coupling, and its ions at that structure, its Hartree–Fock orbitals and its dipole in small fields, in PySCF (5 atoms): 265 s on 4 vCPUs (AMD EPYC).", "ωB97X-D3(BJ) single points of a neutral and its cation, with the neutral's Hartree–Fock orbitals and G0W0 levels, in PySCF (5 atoms): 35 s on 4 vCPUs (AMD EPYC)."]}